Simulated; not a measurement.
{"step": "Sc(cyclo[CCHCHCHCH])CpCl* → ScCpCl* + cyclo[CCHCHCHCH]*", "abbreviations": {"Cp": "cyclopentadienyl, C5H5"}, "face": "Al₃Sc(111)", "about": "Part of a network of reactions for the thermal atomic layer deposition of Al3Sc on itself. The slab was cut from the crystal at rev-vdW-DF2's lattice (a = 4.094 Å), and is 7.3 Å thick, with its lowest 50% of atoms held and Al and Sc outermost. In rev-vdW-DF2 it had the lowest surface energy of 9 endings of 5 low-index faces that aren't polar, each in its smallest cell, at chemical potentials midway between those of the film's equilibria with its two neighbouring solids. In rev-vdW-DF2's tests of this slab with Cl, CO and an adatom, a finer k-mesh than the energies' moved an energy of adsorption by up to 0.03 eV (2.3%), a wider cell (where the site was the same) by 0.04 eV (2.8%), and more held layers by 0.11 eV (7.6%), where the percentages are of those energies' mean size.", "method": "Plane-wave PAW DFT in our DFT code. rev-vdW-DF2 made the structures and vibrations, from starts that learned potentials proposed, and r²SCAN+rVV10, optB88-vdW and RPBE are single points on those structures. optB88-vdW is close kin to rev-vdW-DF2, so their agreement shows little, and RPBE has no dispersion, so it binds large fragments too weakly. A star marks what is adsorbed. Each fragment is alone in its cell on a clean face, where a film that grows is crowded and rough. Energies are electronic, with no zero-point energy unless they say so. The slab is Al84Sc28, with its lowest 56 atoms held, in a cell of 2.03 nm² by 25 Å, with a dipole correction. Its k-mesh is 2×2 shifted for structures and 2×2 shifted for energies, which are extrapolated from a Gaussian smearing of 0.2 eV. Each energy had a search for lower electronic states. rev-vdW-DF2's also tested for a magnet, and the other methods have spin only where it found one. Wavenumbers are with the slab held still, so by the reduced mass the stretch of a bond to one of its atoms is too low, by up to about half where that atom is much the lighter. Reactants and products are each at their lowest found, and apart, from runs that aren't among those timed here. Atoms count as bonded within 1.22 times the sum of their covalent radii plus 0.1 Å, and hollows of different stacking aren't told apart.", "search": "The learned potential PET-MAD began 32 scans, and refined the lowest, which it also tried at 24 other places. Another learned potential climbed from 32 copies of the lowest tops. DFT tried 4 of the lowest paths, and a lower one may exist. Moves between sites and conformers are taken to be faster than the step. One calculator jumped between all these structures, which is the likely cause of any warning on its trajectory's energy.", "known_errors": ["Against 15 barriers of small molecules on Ru, Rh, Ir and NiAl, derived from measurements (three are those of functionals that match molecular beams, one of them RPBE), the mean absolute error was 0.41 eV (46% of the mean size) in rev-vdW-DF2, 0.50 (55%) in r²SCAN+rVV10, 0.35 (39%) in optB88-vdW and 0.16 (18%) in RPBE. On average rev-vdW-DF2 put the 7 from the gas 0.56 eV (77%) too low, the 5 splittings on the surface 0.29 eV (31%) too low and the 3 recombinations 0.28 eV (22%) too high. In rev-vdW-DF2, 29 differences between them of over 0.2 eV (0.87 on average) were 58% off, and 86% had the right sign. So rev-vdW-DF2 missed our pass mark (0.2 eV and 25%, with differences under 50% off and 85% right in sign). RPBE met it. Trends between faces are barely tested. No measured case had a halogen, a precursor or a large ligand, or was on Mo or a silicide.", "In all 26 whole reactions that were checked against tabulated enthalpies (of metal halides, carbonyls and RuO₄), all four methods put the way from the gaseous precursor to the film too far uphill, by a mean 1.6 to 1.9 eV a molecule (47% to 57% of the mean size). Their spread doesn't show this error, and how it's shared among the steps is unknown.", "A random 162 steps were searched again on PET-MAD alone, about three times as hard and from another seed. In rev-vdW-DF2 its top was over 0.1 eV lower (about 14% of a typical barrier) in 24, and that much higher in 11. Only 10 of the lower ones were converged saddles that lead to the products, and those were at most 0.5 eV lower.", "As a test of the program alone, VASP made r²SCAN+rVV10 single points on the same structures for 1099 steps of smaller fragments without spin. Its barriers differed from our DFT code's by a mean 0.004 eV (0.6% of their mean size), and by at most 0.03."], "outcome": "The top is a saddle that was converged on DFT's forces, with a negative curvature along its mode. DFT relaxations from its two sides gave the structures before and after it. Those could stop at 0.05 eV/Å, so either may be a shelf and no true minimum.", "top_above_the_reactants_eV": {"rev-vdW-DF2": 0.66, "r²SCAN+rVV10": 0.67, "optB88-vdW": 0.65, "RPBE": 0.49, "range": "0.18 eV, 29% of their mean size (0.02 eV without RPBE)"}, "reaction_energy_eV": {"rev-vdW-DF2": 0.24, "r²SCAN+rVV10": 0.19, "optB88-vdW": 0.24, "RPBE": -0.07, "range": "0.31 eV, 168% of their mean size (0.05 eV without RPBE)", "signs": "differ, but only by RPBE's"}, "rates": {"about": "By transition-state theory, at kT/h over the highest in free energy of the top and the two sides, with no tunnelling, diffusion or count of equivalent paths. Where two fragments meet, a constant is per site, and is to be multiplied by both coverages. The adsorbate's atoms vibrate harmonically on a rigid slab, with imaginary modes and those under 50 cm⁻¹ raised to that, which understates the entropy of what is loosely bound.", "°C": [200, 300, 400], "forward": {"rev-vdW-DF2_zero_point_change_to_the_top_eV": 0.0, "rev-vdW-DF2_prefactor_over_the_top_at_300_°C_per_s": "4.7e+12", "log10_rate_constant_per_s": {"rev-vdW-DF2": [5.6, 6.9, 7.7], "r²SCAN+rVV10": [5.5, 6.8, 7.7], "optB88-vdW": [5.8, 7.0, 7.9], "RPBE": [7.4, 8.3, 9.0], "range": [1.9, 1.5, 1.3], "range_without_RPBE": [0.3, 0.2, 0.2]}}, "backward": {"rev-vdW-DF2_zero_point_change_to_the_top_eV": -0.01, "rev-vdW-DF2_prefactor_over_the_top_at_300_°C_per_s": "2.4e+12", "log10_rate_constant_per_s": {"rev-vdW-DF2": [8.0, 8.8, 9.3], "r²SCAN+rVV10": [7.3, 8.2, 8.9], "optB88-vdW": [8.1, 8.9, 9.4], "RPBE": [6.5, 7.6, 8.3], "range": [1.6, 1.3, 1.1], "range_without_RPBE": [0.8, 0.7, 0.5]}}}, "in_rev-vdW-DF2": {"apart": {"Sc(cyclo[CCHCHCHCH])CpCl*": "Sc to 3 Al; C to 1 Al and 1 Sc; C to 1 Sc (×4); Cl to 1 Sc", "ScCpCl*": "Sc to 3 Al and 1 Sc; Cl to 1 Sc", "cyclo[CCHCHCHCH]*": "C to 1 Al and 1 Sc; C to 1 Sc (×4)"}, "along_the_path": {"before": {"eV_against_the_top_on_the_structures_mesh": -0.62, "parting_Sc1–C12_Å": 2.32, "bonded": "Sc to 2 Al and 1 Sc; C to 1 Al and 1 Sc; C to 1 Sc (×4); Cl to 1 Sc"}, "top": {"eV_against_the_top_on_the_structures_mesh": 0.0, "parting_Sc1–C12_Å": 3.43, "bonded": "Sc to 2 Al and 1 Sc; C to 1 Al and 1 Sc; C to 1 Sc (×4); Cl to 1 Sc"}, "after": {"eV_against_the_top_on_the_structures_mesh": -0.42, "parting_Sc1–C12_Å": 4.85, "bonded": "Sc to 3 Al and 1 Sc; C to 1 Al and 1 Sc; C to 1 Sc (×4); Cl to 1 Sc"}}, "at_the_top": {"bonds_to_the_slab_Å": {"Sc1–Al(s)": [2.67, 3.41], "Sc1–Sc(s)": [3.61], "C12–Al(s)": [2.02], "C12–Sc(s)": [2.43], "C13–Sc(s)": [2.49], "C15–Sc(s)": [2.58], "C17–Sc(s)": [2.57], "C19–Sc(s)": [2.48], "Cl21–Sc(s)": [2.64]}, "own_bonds_Å": {"Sc1–C2": 2.44, "Sc1–C4": 2.46, "C2–C4": 1.42, "Sc1–C6": 2.46, "C4–C6": 1.43, "Sc1–C8": 2.46, "C6–C8": 1.42, "Sc1–C10": 2.44, "C2–C10": 1.42, "C8–C10": 1.42, "C12–C13": 1.44, "C13–C15": 1.42, "C15–C17": 1.41, "C12–C19": 1.44, "C17–C19": 1.43, "Sc1–Cl21": 2.48}, "bader_charge_e": -1.21, "bader_charges_e": {"Sc1": 1.55, "C2": -0.16, "C4": -0.16, "C6": -0.2, "C8": -0.14, "C10": -0.15, "C12": -0.81, "C13": -0.21, "C15": -0.13, "C17": -0.14, "C19": -0.28, "Cl21": -0.75}, "work_function_eV": {"clean": 4.43, "with_it": 4.09}, "d_band_centre_of_the_bonded_atoms_when_clean_eV": 1.96, "largest_move_of_a_slab_atom_Å": 0.41, "wavenumbers_cm-1": "89i 36 54 62 71 76 81 135 138 158 165 233 241 277 285 303 321 368 585 596 602 627 768 771 774 777 799 802 822 827 829 855 861 873 889 986 999 1001 1012 1040 1042 1049 1098 1114 1139 1237 1264 1305 1344 1351 1364 1401 1416 1417 3004 3027 3061 3119 3121 3129 3133 3139 3148", "structure_Å": "Sc1 0.00 0.00 2.26; C2 -1.11 -0.44 4.38; H3 -1.66 0.38 4.86; C4 -1.65 -1.37 3.46; H5 -2.68 -1.43 3.12; C6 -0.59 -2.25 3.06; H7 -0.70 -3.14 2.44; C8 0.58 -1.86 3.76; H9 1.56 -2.33 3.67; C10 0.27 -0.74 4.57; H11 0.96 -0.20 5.21; C12 3.22 -1.06 1.71; C13 4.26 -1.96 2.14; H14 4.16 -3.04 2.22; C15 5.38 -1.22 2.61; H16 6.30 -1.63 3.02; C17 5.06 0.16 2.51; H18 5.68 0.98 2.86; C19 3.74 0.26 1.98; H20 3.16 1.18 2.02; Cl21 0.70 2.36 2.62; Sc(s) -0.50 -2.64 -0.16; Al(s) 0.04 0.16 -0.40; Al(s) 2.09 -1.66 0.14; Sc(s) 5.01 -0.74 0.11; Sc(s) 0.65 2.96 0.05"}}, "notes": ["Whatever has over nine atoms other than H is in a wider cell than the rest. Each energy is taken against its own cell's clean slab."], "doubts": ["Some of these results are doubtful; see the notes after them."], "notes_on_the_results": {"doubts": ["Sc(cyclo[CCHCHCHCH])CpCl* has a ring that lies on the slab, and holds its Sc by only one carbon, so it's well on the way to splitting."]}, "run_times": ["a search for a fragment's poses with the learned potential PET-MAD (133 atoms): 1,225 s on 16 vCPUs (AMD EPYC).", "a search for a step's saddles with the learned potential PET-MAD (133 atoms): 926 s on 16 vCPUs (AMD EPYC).", "rev-vdW-DF2 search for a saddle and its ends in our DFT code, with the learned potential PET-MAD choosing the steps, 2 runs (133 atoms): 1,148 to 3,971 s each on 16 vCPUs (Intel Xeon).", "rev-vdW-DF2 relaxation of a slab in our DFT code (112 atoms): 53 s on 16 vCPUs (AMD EPYC).", "rev-vdW-DF2 single point on a slab in our DFT code, with a search for lower electronic states, 3 runs (112 to 133 atoms): 30 to 340 s each on 16 vCPUs (AMD EPYC, Intel Xeon).", "r²SCAN+rVV10 single point on a slab in our DFT code, with a search for lower electronic states, 2 runs (112 to 133 atoms): 126 to 196 s each on 16 vCPUs (AMD EPYC, Intel Xeon).", "optB88-vdW single point on a slab in our DFT code, with a search for lower electronic states, 2 runs (112 to 133 atoms): 43 to 57 s each on 16 vCPUs (AMD EPYC).", "RPBE single point on a slab in our DFT code, with a search for lower electronic states, 2 runs (112 to 133 atoms): 28 to 31 s each on 16 vCPUs (AMD EPYC).", "searches for saddles and their ends with a learned potential, and not DFT (133 atoms): 29 s on one shared H100.", "rev-vdW-DF2 force constants of an adsorbate by finite differences in our DFT code, 4 runs (133 atoms): 784 to 2,098 s each on 16 vCPUs (AMD EPYC, Intel Xeon)."]}